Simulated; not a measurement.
{"formula": "BaCa2Si3O9", "space_group": "P-1", "property": "Seebeck coefficient against doping and temperature", "of": {"carriers": "electrons"}, "method": {"name": "Boltzmann equation at a constant relaxation time, on r²SCAN's bands with spin–orbit coupling", "program": "The DFT code and BoltzTraP2 26.3.1", "known_error": "In our only tests with gaps over 1 eV in r²SCAN, on three oxides and TiCoSb, whose gaps reach 2.2 eV, it fell short of all 14 measured coefficients, typically by a third. Our checks add no k-points between the lines that a note describes, so a value can occasionally be off by several times what they show, above all where many bands cross near an edge, as in a supercell."}, "notes": ["Each mass is that of one parabolic band with as many electrons and the same conductivity or Seebeck coefficient.", "The values without an axis are for grains of all orientations side by side. In so low a symmetry the axes are the conductivity's principal ones, which are found anew at each doping and temperature.", "While one sign of carrier conducts, the coefficient depends on how the relaxation time changes with energy, and not on its length. The second set of values has scattering in proportion to the density of states, which in doped crystals missed measurements by more, nearly always falling short, and sometimes had the wrong sign.", "The highest power factor is sought among the dopings of 10¹⁷ to 10²¹ per cm³ that give the coefficient the carriers' own sign, and leave the Fermi level within 0.5 eV of the gap.", "Doping only moves the Fermi level in the static crystal's bands, which is crude at 10²¹ per cm³. Phonon drag and polarons are left out, and whether the crystal can be so doped or so heated isn't calculated.", "The remaining notes are on the crystal's structure and ground state.", "The gap in r²SCAN is typically 20 to 30% too narrow, by our tests."], "caution": "Some of these results are doubtful; see the notes after them.", "values": {"net_doping_per_cm3": [1e+18, 1e+19, 1e+20, 1e+21], "seebeck_coefficient_microvolt_per_K": {"300 K": [-392, -203, -63, null], "600 K": [-483, -287, -116, null], "900 K": [-536, -339, -156, null]}, "seebeck_coefficient_with_scattering_by_density_of_states_microvolt_per_K": {"300 K": [-347, -162, -39, null], "600 K": [-435, -241, -79, null], "900 K": [-485, -289, -112, null]}, "seebeck_coefficient_by_axis_microvolt_per_K": {"best conducting": {"300 K": [-393, -203, -64, null], "600 K": [-484, -288, -117, null], "900 K": [-538, -341, -159, null]}, "second": {"300 K": [-392, -203, -63, null], "600 K": [-482, -287, -116, null], "900 K": [-535, -339, -156, null]}, "third": {"300 K": [-392, -202, -63, null], "600 K": [-482, -287, -115, null], "900 K": [-534, -338, -155, null]}}, "conductivity_over_relaxation_time_1e18_per_ohm_m_s": {"300 K": [0.061, 0.6, 5.7, null], "600 K": [0.059, 0.58, 5.6, null], "900 K": [0.057, 0.56, 5.4, null]}, "conductivity_over_relaxation_time_by_axis_1e18_per_ohm_m_s": {"best conducting": {"300 K": [0.063, 0.63, 6.0, null], "600 K": [0.062, 0.61, 5.9, null], "900 K": [0.06, 0.6, 5.8, null]}, "second": {"300 K": [0.06, 0.6, 5.7, null], "600 K": [0.058, 0.58, 5.5, null], "900 K": [0.056, 0.56, 5.3, null]}, "third": {"300 K": [0.059, 0.58, 5.5, null], "600 K": [0.056, 0.56, 5.3, null], "900 K": [0.054, 0.54, 5.2, null]}}, "fermi_level_above_the_conduction_band_bottom_eV": {"300 K": [-0.05, 0.02, 0.16, null], "600 K": [-0.16, -0.03, 0.15, null], "900 K": [-0.29, -0.11, 0.12, null]}, "conductivity_mass_in_electron_masses": {"300 K": [0.46, 0.47, 0.49, null], "600 K": [0.48, 0.48, 0.5, null], "900 K": [0.5, 0.5, 0.52, null]}, "seebeck_mass_in_electron_masses": {"300 K": [0.46, 0.46, 0.46, null], "600 K": [0.46, 0.46, 0.47, null], "900 K": [0.46, 0.46, 0.47, null]}, "highest_power_factor_over_relaxation_time_1e10_W_per_m_K2_s": {"300 K": 2.8, "600 K": 7.7, "900 K": 13}, "doping_at_that_power_factor_per_cm3": {"300 K": 3e+19, "600 K": 8e+19, "900 K": 1e+20}, "seebeck_coefficient_at_that_power_factor_microvolt_per_K": {"300 K": -134, "600 K": -133, "900 K": -141}, "gap_of_these_bands_eV": 5.49}, "structure": {"cell": {"a": 6.693, "b": 6.759, "c": 9.622, "alpha": 88.28, "beta": 69.79, "gamma": 77.73}, "sites": [["Ba", "2i", 0.1691, 0.4515, 0.1514], ["Ca", "2i", 0.2261, 0.9379, 0.8277], ["Ca", "2i", 0.2749, 0.2208, 0.4891], ["Si", "2i", 0.2306, 0.7351, 0.4809], ["Si", "2i", 0.2917, 0.9413, 0.1951], ["Si", "2i", 0.3766, 0.4036, 0.7764], ["O", "2i", 0.0385, 0.6407, 0.5866], ["O", "2i", 0.138, 0.8618, 0.3548], ["O", "2i", 0.1534, 0.0087, 0.0892], ["O", "2i", 0.2275, 0.601, 0.8755], ["O", "2i", 0.2337, 0.2669, 0.7366], ["O", "2i", 0.337, 0.8729, 0.5557], ["O", "2i", 0.4001, 0.1134, 0.2328], ["O", "2i", 0.4252, 0.5454, 0.3722], ["O", "2i", 0.4826, 0.7298, 0.1242]], "relaxed_in": "r²SCAN", "starting_structure": "a measured one from the Crystallography Open Database"}, "ground_state": {"method": "r²SCAN", "program": "dft", "energy_above_hull_meV_per_atom": 0, "magnetic_order": "none"}, "notes_on_the_results": {"notes": ["The bands have a gap of 5.49 eV, against a gap of 5.49 eV without spin–orbit coupling.", "Within 0.3 eV of their bottom, the conduction bands have minima at Γ (one valley).", "The sums count the calculated bands' states within 1.2 eV of the band edges, with BoltzTraP2's limit on the Fermi function's argument (fd._FD_XMAX) set to 60. For the second set, our script finds the mean squared velocity at each energy in bins of 0.005 meV, on up to eight randomly shifted k-meshes.", "BoltzTraP2 interpolated the bands from 1,508 k-points that symmetry leaves distinct, and misses further points near the edges by about 1 meV. The crystal's lattice planes lie up to 9.0 Å apart, so each k-point near a band edge was put on a line of 16 across the zone, at right angles to those planes. As a check, the sums were repeated with lines of half as many, and with a Fourier series that is smoother from one line to the next, each time with other random shifts. That changes the given tables of Seebeck coefficients and conductivities by 1% or less, with a coefficient's size taken as at least 86 μV/K and at most 500.", "A null Seebeck coefficient at one doping is where the Fermi level would lie over 0.5 eV beyond the gap, which wasn't calculated."]}, "run_times": {"this_property": ["r²SCAN+SOC single point with band energies, 4 runs (30 atoms, 24 k-points): from 26 s (bands at 20 k-points) to 99 s (bands at 111 k-points) on 16 vCPUs (AMD EPYC), summing to 4.7 min.", "r²SCAN+SOC single point with band energies, 6 runs (30 atoms, 24 k-points): from 5.0 min (bands at 208 k-points) to 17 min (bands at 207 k-points) on 16 vCPUs (Intel Xeon), summing to 46 min.", "BoltzTraP2, band interpolation and Boltzmann transport, 3 runs (30 atoms, 17 bands): from 23 s (756 irreducible k-points) to 32 s (1,508 irreducible k-points) on 4 vCPUs (AMD EPYC), summing to 81 s.", "BoltzTraP2, band interpolation and search for valleys (30 atoms, 17 bands, 268 irreducible k-points): 3 s on 4 vCPUs (AMD EPYC).", "Together these used 14 vCPU-hours."]}}